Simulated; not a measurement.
{"formula": "CaLaRh", "space_group": "R-3m", "property": "orbital make-up of the electronic states", "method": {"name": "r²SCAN+rVV10, with Löwdin's projections of the states", "program": "our DFT code", "known_error": "In our tests on 61 crystals, our DFT code and VASP agreed within 0.05 eV on a centre and 1 point on a share nine times in ten, but another choice of orbitals often changes a share by 10 to 60% of itself, and typically moves a centre by 0.1 eV, or by 0.3 for an early metal's d and 0.7 for a metal's p."}, "notes": ["Our DFT code projects the states on free atoms' orbitals, made orthogonal by Löwdin's method, and our own script averages over energy, so counts and shares are approximate.", "A shell's centre is the mean energy of the middle 80% of its filled states, over all its element's atoms, and its marks are the means around their 10% and 90% points. Its count includes its share of the bonds, so a formally empty shell has one too.", "Energies are from the Fermi level, and states are counted down to −12 eV, or −17 for La 5d. A shell may have gaps between its marks, so its centre is a mean and needn't be a level. Weight in a distant band can pull a mark far out, and the centre too.", "Densities of states are of both spins, and are converged to about 5%, except beside narrow peaks and in dips. Those at the Fermi level are averaged over about 0.1 eV, so beside a steep edge they take in its tail.", "The rest of the states lies in shells that aren't named, such as most elements' outer s, or in no orbital, as between the atoms. Most metals' empty p shells aren't projected on, so their neighbours' counts and shares take in part of that weight.", "The empty d shell of Ca is projected on for the shares, and not for the counts.", "The d shells of Ca and La are wide enough to take in part of the neighbours' states, so their weight in the filled states and at the Fermi level can be too high.", "The f shell of La is empty in the free atom, so its count is mixed in from other states, and its weight in the filled states and at the Fermi level depends much on the projection."], "caution": "The crystal's structure or ground state is in some doubt; see the notes after the results.", "values": {"filled_shells": {"La 5d": {"electrons_per_atom": 2.2, "centre_eV": -2.08, "lower_mark_eV": -3.3, "upper_mark_eV": -0.4}, "La 4f": {"electrons_per_atom": 0.2, "centre_eV": -2.31, "lower_mark_eV": -3.1, "upper_mark_eV": -0.9}, "Rh 4d": {"electrons_per_atom": 8.6, "centre_eV": -2.53, "lower_mark_eV": -3.2, "upper_mark_eV": -2.0}}, "states_at_the_fermi_level_per_eV_per_atom": 0.34, "mean_states_per_eV_per_atom_in_ranges_from_the_fermi_level": {"−1.5 to 0 eV": 0.48, "−0.3 to 0 eV": 0.32, "0 to 0.3 eV": 0.73, "0 to 1.5 eV": 0.95}, "shares_at_the_fermi_level_percent": {"La 5d": 42, "Ca 3d": 20, "Rh 4d": 7, "La 4f": 4, "the rest": 27}, "states_at_the_fermi_level_per_eV_per_atom_of_its_element": {"Ca 3d": 0.21, "La 5d": 0.44, "La 4f": 0.038, "Rh 4d": 0.076}}, "structure": {"cell": {"a": 4.125, "c": 38.2}, "sites": [["Ca", "6c", 0, 0, 0.1222], ["La", "6c", 0, 0, 0.2909], ["Rh", "6c", 0, 0, 0.4109]], "relaxed_in": "r²SCAN+rVV10", "starting_structure": "a calculated one from the Alexandria database"}, "ground_state": {"method": "r²SCAN+rVV10", "program": "our DFT code", "energy_above_hull_meV_per_atom": 100, "magnetic_order": "none"}, "notes_on_the_results": {"notes": ["Within 1.5 eV of the Fermi level the density of states, per eV and atom and averaged over about 0.1 eV, is highest (1.28) at +0.80 eV. Within 1.5 eV of the Fermi level it is lowest (0.26) at −0.10 eV.", "The remaining notes are on the crystal's structure and ground state.", "Another structure of this formula, one built by analogy with a form of LaMgRh, in space group Pnma, lies 22 meV per atom below the crystal."]}, "run_times": {"this_property": ["Our DFT code, r²SCAN+rVV10 single point with density of states, 2 runs (6 atoms, 10×10×10 k-mesh, 18×18×18 k-mesh for the density of states): 58 to 62 s each on 16 vCPUs (Intel Xeon).", "Of these, the runs added for the analysis of the shells (methods run: r²SCAN+rVV10) used 17 vCPU-minutes.", "Of these, the runs added for the analysis of the Fermi level (methods run: r²SCAN+rVV10) used 15 vCPU-minutes.", "A calculation may also rest on runs that weren't added for it."]}}